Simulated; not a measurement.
{"formula": "Al2S3", "space_group": "P6_1", "property": "electric field gradients and quadrupole couplings", "method": {"name": "r²SCAN", "program": "dft", "known_error": "In our tests on 74 crystals, 83 quadrupole couplings of various elements lay typically 10% from the measured ones, and within 25% four times in five, though small ones can be far off."}, "notes": ["The gradients are for atoms at rest. Vzz is the tensor's principal value of largest size. A coupling is the size of eQVzz/h, for the isotope's tabulated quadrupole moment Q (Stone, IAEA, INDC(NDS)-0833, 2021). A site's number counts its element's sites in the structure's order.", "The remaining notes are on the crystal's structure and ground state.", "The gap in r²SCAN is typically 20 to 30% too narrow, by our tests."], "values": {"sites": {"Al1": {"Vzz_1e21_V_per_m2": -1.14, "asymmetry": 0.42, "Vzz_axis": "at 35° to its shortest bond (to S)", "isotope": "27Al", "quadrupole_coupling_size_MHz": 4.03, "highest_NQR_line_MHz": 1.17}, "Al2": {"Vzz_1e21_V_per_m2": 1.07, "asymmetry": 0.61, "Vzz_axis": "towards a neighbouring S", "isotope": "27Al", "quadrupole_coupling_size_MHz": 3.8, "highest_NQR_line_MHz": 1.07}, "S1": {"Vzz_1e21_V_per_m2": -6.02, "asymmetry": 0.37, "isotope": "33S", "quadrupole_coupling_size_MHz": 10.1, "highest_NQR_line_MHz": 5.17}, "S2": {"Vzz_1e21_V_per_m2": -5.59, "asymmetry": 0.74, "isotope": "33S", "quadrupole_coupling_size_MHz": 9.38, "highest_NQR_line_MHz": 5.1}, "S3": {"Vzz_1e21_V_per_m2": -6.86, "asymmetry": 0.47, "isotope": "33S", "quadrupole_coupling_size_MHz": 11.5, "highest_NQR_line_MHz": 5.97}}}, "structure": {"cell": {"a": 6.559, "c": 17.199}, "sites": [["Al", "6a", 0.0102, 0.3542, 0], ["Al", "6a", 0.008, 0.3058, 0.6342], ["S", "6a", 0.0055, 0.6596, 0.6318], ["S", "6a", 0.0418, 0.7095, 0.991], ["S", "6a", 0.0486, 0.3486, 0.7784]], "relaxed_in": "r²SCAN", "starting_structure": "a calculated one from the Alexandria database"}, "ground_state": {"method": "r²SCAN", "program": "dft", "energy_above_hull_meV_per_atom": 0, "magnetic_order": "none"}, "notes_on_the_results": {"notes": ["By Löwdin's projections, Al1's p orbital along the axis of Vzz holds 0.53 electrons, and the two across it 0.51 each on average; Al2's p orbital along the axis of Vzz holds 0.54 electrons, and the two across it 0.52 each on average. These counts move charge from anions to cations, so they compare only between sites with like neighbours, and to about 0.03 electron. In our tests an imbalance of under 0.2 electron followed the gradient poorly."]}, "run_times": {"this_property": ["r²SCAN single point with electric field gradients (30 atoms, 108 k-points): 9 s on 16 vCPUs (AMD EPYC).", "r²SCAN single point (30 atoms, 108 k-points): 29 s on 16 vCPUs (Intel Xeon).", "Together these used 10 vCPU-minutes."]}}